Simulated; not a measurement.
{"formula": "CeTeCl", "space_group": "P4/nmm", "property": "a calculation that gave no result", "of": {"calculation": "magnetocrystalline anisotropy", "settings": {"functional": "r2SCAN", "self-consistent": false}}, "method": {"name": "magnetocrystalline anisotropy, for the crystal as relaxed in r²SCAN+rVV10", "program": "dft"}, "notes": ["The remaining notes are on the crystal's structure and ground state.", "r²SCAN leaves the 4f electron of trivalent Ce at the Fermi level, which can make an insulator a metal. A partly filled 4f shell has several states in r²SCAN, and a calculation can end in one that is up to 0.1 eV per atom above the lowest.", "The ground state leaves out spin–orbit coupling, which may narrow its gap.", "Beside the open 4f shell of trivalent Ce, Eu or Yb, the gap in r²SCAN+rVV10 usually opens at the 4f levels, and was 4 to 8 times too narrow in our tests on five oxides.", "r²SCAN+rVV10 can choose the wrong magnetic order, or give one to a crystal that really has none."], "caution": "The crystal's structure or ground state is in some doubt; see the notes after the results.", "structure": {"origin_choice": 2, "cell": {"a": 4.493, "c": 8.219}, "sites": [["Ce", "2c", 0.25, 0.25, 0.2405], ["Te", "2c", 0.25, 0.25, 0.6381], ["Cl", "2a", 0.75, 0.25, 0]], "relaxed_in": "r²SCAN+rVV10", "starting_structure": "a calculated one from the Materials Project"}, "ground_state": {"method": "r²SCAN+rVV10", "program": "dft", "energy_above_hull_meV_per_atom": 0, "magnetic_order": "antiferromagnetic", "kind_of_order_is_decided_in_this_method": false}, "notes_on_the_results": {"notes": ["The anisotropy is not settled, since r²SCAN loses the gap that the crystal has in its ground state; and since the spins' response to spin–orbit coupling could not be solved in second variation. The finest k-mesh has 108 points, with a smearing of 0.1 eV.", "The remaining notes are on the crystal's structure and ground state.", "The magnetic order is undecided, since the lowest states are too close to rank with confidence.", "The gap depends on the order: in r²SCAN+rVV10 and on the same k-points, another state, with a net moment of 1.0 μB per formula unit, has a gap that is 0.09 eV narrower."]}, "run_times": {"this_calculation": ["r²SCAN single point with force-theorem magnetic anisotropy, stopped by an error (12 atoms, 54 k-points, spin-polarised): 81 s on 16 vCPUs (AMD EPYC).", "r²SCAN single point, 2 runs (12 atoms, spin-polarised): 2.6 min (54 k-points) and 3.9 min (108 k-points) on 4 vCPUs (AMD EPYC).", "pymatgen, Ewald sums of magnetic dipoles: 1 s on 4 vCPUs (Intel Xeon).", "Together these used 48 vCPU-minutes."]}}